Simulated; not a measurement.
{"formula": "RbTlSn2Br6", "space_group": "C2/c", "property": "electric field gradients and quadrupole couplings", "method": {"name": "r²SCAN+rVV10", "program": "dft", "known_error": "In our tests on 74 crystals, 83 quadrupole couplings of various elements lay typically 10% from the measured ones, and within 25% four times in five, though small ones can be far off."}, "notes": ["The gradients are for atoms at rest. Vzz is the tensor's principal value of largest size. A coupling is the size of eQVzz/h, for the isotope's tabulated quadrupole moment Q (Stone, IAEA, INDC(NDS)-0833, 2021). A site's number counts its element's sites in the structure's order.", "Spin–orbit coupling is left out, which can move the gradients at and beside Tl and Sn. In our tests it moved some heavy elements' by next to nothing, and Bi's in Bi₂Se₃ by over half.", "We haven't compared a gradient at Tl with measurement, so the known error doesn't cover it.", "The remaining notes are on the crystal's structure and ground state.", "Without spin–orbit coupling, the gap in r²SCAN+rVV10 of a halide of Tl or Pb is typically about 10% too narrow.", "With spin–orbit coupling a gap in r²SCAN+rVV10 is usually too narrow, so it needn't be nearer the real one than the gap without."], "values": {"sites": {"Rb": {"Vzz_1e21_V_per_m2": 2.93, "asymmetry": 0.05, "isotope": "87Rb", "quadrupole_coupling_size_MHz": 9.45, "highest_NQR_line_MHz": 4.73}, "Tl": {"Vzz_1e21_V_per_m2": -6.62, "asymmetry": 0.69}, "Sn": {"Vzz_1e21_V_per_m2": -13.8, "asymmetry": 0.15}, "Br1": {"Vzz_1e21_V_per_m2": 20.7, "asymmetry": 0.24, "Vzz_axis": "towards a neighbouring Sn", "isotope": "79Br", "quadrupole_coupling_size_MHz": 154, "highest_NQR_line_MHz": 77.8}, "Br2": {"Vzz_1e21_V_per_m2": 26.7, "asymmetry": 0.09, "Vzz_axis": "towards a neighbouring Sn", "isotope": "79Br", "quadrupole_coupling_size_MHz": 199, "highest_NQR_line_MHz": 99.6}, "Br3": {"Vzz_1e21_V_per_m2": 24.7, "asymmetry": 0.21, "Vzz_axis": "along c (towards a neighbouring Sn)", "isotope": "79Br", "quadrupole_coupling_size_MHz": 184, "highest_NQR_line_MHz": 92.7}}}, "structure": {"cell": {"a": 15.31, "b": 10.046, "c": 12.041, "beta": 128.33}, "sites": [["Rb", "4e", 0, 0.1709, 0.25], ["Tl", "4e", 0, 0.682, 0.25], ["Sn", "8f", 0.1956, 0.4506, 0.6754], ["Br", "8f", 0.0858, 0.3168, 0.0779], ["Br", "8f", 0.1106, 0.0797, 0.6799], ["Br", "8f", 0.193, 0.4324, 0.4485]], "relaxed_in": "r²SCAN+rVV10", "starting_structure": "a calculated one from the Alexandria database"}, "ground_state": {"method": "r²SCAN+rVV10", "program": "dft", "energy_above_hull_meV_per_atom": 52, "magnetic_order": "none"}, "notes_on_the_results": {"notes": ["By Löwdin's projections, Br1's p orbital along the axis of Vzz holds 1.65 electrons, and the two across it 1.88 each on average; Br2's p orbital along the axis of Vzz holds 1.60 electrons, and the two across it 1.91 each on average; Br3's p orbital along the axis of Vzz holds 1.63 electrons, and the two across it 1.90 each on average. These counts move charge from anions to cations, so they compare only between sites with like neighbours, and to about 0.03 electron. In our tests such counts followed large changes of a gradient, but not always those of about 10%."]}, "run_times": {"this_property": ["r²SCAN+rVV10 single point with electric field gradients (20 atoms, 63 k-points): 19 s on 16 vCPUs (Intel Xeon).", "r²SCAN+rVV10 single point (20 atoms, 63 k-points): 37 s on 16 vCPUs (Intel Xeon).", "Together these used 15 vCPU-minutes."]}}